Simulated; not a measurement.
{"material": "amorphous SiO₂/largely crystalline HfO₂ with an oxide layer of Sc, at 10.9×10¹⁴ cations/cm²", "family": "thinner and thicker dipole layers between amorphous silica and largely crystalline hafnia", "design": {"dopant": "Sc", "codopant": null, "share": 50, "cations": 12}, "added_cations_1e14_per_cm2": {"Sc": 10.88}, "method": "Learned potentials made this structure. NEP89 quenched the two films, and PET-MAD relaxed them, and then, with every mass set to 25 u, melted the middle of the stack at 5000 K, held it at 3200 K for 4.5 ps, cooled it to 1400 K in 9 ps and then to 100 K, and relaxed it. r²SCAN in our DFT code at 500 eV (PAW, Γ point, dipole correction) then relaxed it for up to 12 steps, towards 0.12 eV/Å. Atoms tagged 0 stayed where the potentials put them, and those tagged 2 moved as one body. The undoped stacks' and crystalline oxides' values were calculated beforehand in our DFT code, with the same PAW files. A threshold shift is the vacuum step of a blank, which is the same stack with a layer of HfO₂, less this stack's. The blank's layer has as many cations as this one. What HSE06 adds to the blank is taken from a blank with eight. No cell was tested for whether bonds still join the silica to the hafnia.", "check_against_measurements": {"summary": "At these doses this method failed its check, on La, Al and Y. With 4 cations their shifts from the blank were 0.165 V off (root mean square), where predicting no shift gives 0.166, and with 12 they were 0.37 V off, against 0.29. From the stack with no layer, which wasn't the check's zero, they were 0.05 and 0.20 V off. At both doses the three came out in the measured order, and differences between them were 0.04 and 0.31 V off, against 0.26 and 0.47 for predicting none. The measured values were interpolated or scaled from other doses. The other elements, and the gap, thickness and energy, are unchecked.", "properties": {}}, "limits": "There is no silicon channel, gate metal or fixed charge, and the layer was put at the interface by hand. The potentials have no explicit long-range electrostatics. PET-MAD's energies favour large dipoles more than r²SCAN's do, so it probably exaggerates differences between layers. The slab's free faces can set its gap. The melt's height is fixed by an assumed volume for each oxide, which the added thickness mostly repeats.", "zero_of_the_shifts": "The blank only adds HfO₂ to HfO₂, which should shift nothing, yet its vacuum step lies 0.41 ± 0.05 V from that of the stack with no layer, for an unknown cause. So the zero of these shifts is unsure by about that much, and those from the blank were mostly more negative than the measured ones. This layer's mean shift is negative from the blank and positive from the stack with no layer, so the calculation doesn't show which way it moves a threshold.", "cells": 127, "threshold_shift_V": {"mean": -0.152, "standard_error": 0.078}, "added_thickness_angstrom": {"mean": 3.13, "standard_error": 0.022}, "slab_gap_r2SCAN_plus_HSE06_opening_eV": {"mean": 4.984, "standard_error": 0.067}, "energy_per_cation_from_crystalline_oxide_eV": {"mean": 0.19, "standard_error": 0.02}, "single_cells_shifts_V": [-1.13, 0.74, 0.54, 1.7, -1.04, -0.11, -1.21, -0.33, -1.98, 0.9, 0.19, -0.43, 0.42, 1.32, 1.1, -0.4, 0.66, 0.34, 0.73, 0.23, 0.41, -0.19, 0.29, -0.79, -0.07, 0.75, 0.7, -1.13, -0.96, -0.25, -0.68, -1.24, 0.34, -0.3, -0.7, -0.46, -0.32, -0.45, -0.66, -1.15, 1.14, -0.31, 1.1, 0.44, -0.93, -1.22, -0.89, 0.08, 0.41, -0.47, 0.04, -0.37, -2.77, 1.18, 0.79, -0.45, 2.14, -2.87, 0.06, -0.98, 0.46, -0.51, -0.57, -0.74, 0.29, -0.06, -2.5, -0.83, -0.32, 0.2, -0.64, -0.33, 0.2, 1.08, -0.08, 0.23, -0.27, 0.18, -1.03, 1.17, 2.09, -0.66, 0.04, 0.05, 0.04, 0.43, -0.42, -1.8, 0.27, 0.6, -0.43, 0.71, -0.05, -1.71, -0.19, -1.4, -0.97, 0.13, -0.79, -0.7, 0.4, -0.59, -0.06, -0.39, -0.53, -0.86, 0.91, 1.53, -0.37, -0.65, -0.66, -1.08, 0.52, -0.13, 0.29, 0.29, 0.71, -0.21, -0.53, 0.02, 0.45, 0.67, 1.01, 0.8, -1.61, -0.47, -1.47], "report": "Means over 127 cells, each ± its standard error. Learned potentials melted, quenched and relaxed them, and r²SCAN relaxed their middles further.\nLeft out: 1 because the gap was under 0.2 eV.\nThreshold shift from the blank: −0.15 ± 0.08 V. Single cells scatter by 0.88 V, with quartiles of −0.66, −0.19 and +0.42 V.\nThat is a dipole of −0.04 ± 0.02 D for each added cation, counted positive where the hafnia's side is positive.\nFrom the stack with no layer, the shift would be +0.26 ± 0.08 V. At this dose that zero came nearer the measurements, on the three elements that were compared.\nFormal ionic charges on the same atoms, with no electronic screening, would give −0.44 ± 0.37 V from the blank.\nIn 4 of the cells, HSE06 at fixed atoms moves the shift by −0.01 ± 0.03 V. That isn't included.\nMeasured with Sc alone, in other stacks: −0.05 V for a whole film of its oxide, with fixed charge taken out (Adachi et al., ECS Transactions 11(4), 157, 2007).\nSc: effective coordination number 4.9, with Sc–O bonds of 2.08 Å. Of its oxygens, 42% also bind Si and 54% Hf. Its depths have a standard deviation of 2.1 Å.\nAgainst the stack with no layer, Si–O–Si bridges change by −3.9 ± 0.2 a cell, and oxygens on just one Si by +7.8 ± 0.4. Against the blank, whose HfO₂ itself opens about two bridges, they change by −1.5 ± 0.2 and +3.0 ± 0.4.\nThickness added to the stack with no layer: +3.13 ± 0.02 Å. The melt was held 3.27 Å taller, by an assumed 30.0 Å³ for each added cation with its oxygen, so this thickness mostly repeats an input.\nGap of the whole slab: 4.98 ± 0.07 eV, against 5.10 in the blank. It is r²SCAN's mean of 3.92 eV, plus the 1.06 eV that HSE06 adds in 4 of the cells.\nIn r²SCAN the highest filled state lies 94% on O, with 24% in the two unmelted outer layers. In r²SCAN the lowest empty state lies 36% on O, 35% on Hf, 26% on Sc, with 46% in the two unmelted outer layers. A state's shares are as our DFT code divides it among the atoms, and another division would give other shares.\nEnergy to take in a cation from Sc₂O₃ (space group 206, relaxed in r²SCAN in VASP): +0.19 ± 0.02 eV. It includes what the fast quench leaves in the glass.\nThe blank's layer has as many cations as this one. What HSE06 adds to the blank is taken from a blank with eight. No cell was tested for whether bonds still join the silica to the hafnia.\nr²SCAN's root mean square force on the melted atoms was 0.17 eV/Å before it relaxed them. The largest force left in a cell has a median of 0.10 eV/Å, and is at most 1.14.", "run_times": ["melt and quench of 2 cells with the learned potential PET-MAD, 64 runs (174 atoms): 2,165 to 7,647 s each on 4 vCPUs (AMD EPYC, Intel Xeon).", "r²SCAN relaxation in our DFT code, 128 runs (174 atoms): 92 to 1,336 s each on 16 vCPUs (AMD EPYC, Intel Xeon).", "HSE06 single point in our DFT code, 4 runs (174 atoms): 486 to 856 s each on 16 vCPUs (AMD EPYC, Intel Xeon)."]}